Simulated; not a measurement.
{"formula": "Sr3AuGa", "space_group": "C2/m", "property": "plasma frequency and Fermi velocity", "method": {"name": "r²SCAN", "program": "The DFT code and BoltzTraP2 26.3.1", "known_error": "In our tests on 28 metals, its plasma frequencies missed the measured ones by 13% in the median and were mostly too high, most of all in the magnets Fe and FeSn, at 1.7 and 2.6 times the measured."}, "notes": ["BoltzTraP2 interpolated the bands from 1171 irreducible k-points. The sums over the Fermi surface are at 300 K, without spin–orbit coupling. The plasma frequency is Drude's, unscreened. All electrons are taken to have one mean free path λ, which isn't calculated. Correlations that make electrons heavier are left out.", "These are the figures of the magnetic order that is given, and can change much with that order."], "caution": "The crystal's structure or ground state is in some doubt; see the notes after the results.", "values": {"plasma_frequency_eV": 2.27, "rms_fermi_velocity_1e5_m_per_s": 3.17, "resistivity_times_mean_free_path_1e-16_ohm_m2": 33.6, "lowest_plasma_frequency_eV": 2.19, "highest_plasma_frequency_eV": 2.36, "resistivity_times_mean_free_path_along_best_axis_1e-16_ohm_m2": 30.6, "resistivity_times_mean_free_path_along_worst_axis_1e-16_ohm_m2": 38.6, "spin_polarisation_of_current_percent": -2}, "structure": {"cell": {"a": 22.516, "b": 4.303, "c": 7.516, "beta": 99.71}, "sites": [["Sr", "4i", 0.0111, 0, 0.2415], ["Sr", "4i", 0.1796, 0, 0.1309], ["Sr", "4i", 0.3614, 0, 0.3599], ["Au", "4i", 0.4282, 0, 0.0009], ["Ga", "4i", 0.2415, 0, 0.5815]], "relaxed_in": "r²SCAN", "starting_structure": "a calculated one from the Alexandria database"}, "ground_state": {"method": "r²SCAN", "program": "dft", "energy_above_hull_meV_per_atom": 66, "magnetic_order": "ferromagnetic", "kind_of_order_is_decided_in_this_method": false}, "notes_on_the_results": {"notes": ["The plasma frequency is 2.36 eV along b, 2.24 at 23° from the normal to the ab plane and 2.19 at 6° from [10−1], with a root mean square of 2.27.", "The resistivity times λ is 30.6 × 10⁻¹⁶ Ω m² along b, 32.7 at 9° from a and 38.6 at 9° from the normal to the ab plane, with a harmonic mean of 33.6.", "The mean plasma frequency is 1.58 eV for the majority spin and 1.62 eV for the minority spin, which add in squares. In these sums the two spins have 0.39 and 0.32 states per eV and atom, with root-mean-square velocities of 2.99 and 3.37 × 10⁵ m/s. With one relaxation time, the current's spin polarisation is 2%, in favour of the minority spin.", "The remaining notes are on the crystal's structure and ground state.", "The magnetic order is undecided, since no order with opposed spins was tried. DFT often gives a metal weak moments that the real one lacks, so this one's may not be real."]}, "run_times": {"this_property": ["r²SCAN single point with band energies, 8 runs (10 atoms, 288 k-points, spin-polarised): from 60 s (bands at 64 k-points) to 2.2 min (bands at 586 k-points) on 16 vCPUs (AMD EPYC), summing to 11 min.", "BoltzTraP2, band interpolation and Boltzmann transport, 4 runs (10 atoms): from 3 s (14 bands, 64 irreducible k-points) to 8 s (15 bands, 1,171 irreducible k-points) on 4 vCPUs (AMD EPYC), summing to 20 s.", "Together these used 3.0 vCPU-hours."]}}